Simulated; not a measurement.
{"formula": "K2CeUO6", "space_group": "Fm-3m", "property": "spin–orbit splittings at the band edges", "method": {"name": "r²SCAN with spin–orbit coupling", "program": "dft", "known_error": "In our tests on 11 semiconductors with no atom heavier than tellurium, r²SCAN's split-off energies were typically 5% under the measured ones (in Carrier and Wei, arXiv:cond-mat/0403409), while its gaps are usually too narrow, and its spin splittings have had only one test against measurement (Sakano et al., arXiv:1205.3005)."}, "notes": ["The bands, and so the gap, were made self-consistent with spin–orbit coupling, with no atom moved.", "The crystal has an inversion, which with time reversal keeps every level twofold, so no band's spins are split.", "The remaining notes are on the crystal's structure and ground state.", "Where empty 5f levels set the gap, that in r²SCAN can be far narrower than a hybrid functional's, and we haven't tested it against measurement.", "With spin–orbit coupling a gap in r²SCAN is usually too narrow, so it needn't be nearer the real one than the gap without."], "values": {"r²SCAN_gap_without_the_coupling_eV": 2.21, "r²SCAN_gap_with_the_coupling_eV": 1.71, "valence_top_at": "Γ", "conduction_bottom_at": "Γ", "valence_spin_splitting_meV": 0, "valence_spin_splitting_coefficient_α_eV_Å": 0, "conduction_spin_splitting_meV": 0, "conduction_spin_splitting_coefficient_α_eV_Å": 0}, "structure": {"cell": {"a": 8.646}, "sites": [["K", "8c", 0.25, 0.25, 0.25], ["Ce", "4a", 0, 0, 0], ["U", "4b", 0.5, 0.5, 0.5], ["O", "24e", 0.2594, 0, 0]], "relaxed_in": "r²SCAN", "starting_structure": "a calculated one from the Alexandria database"}, "ground_state": {"method": "r²SCAN", "program": "dft", "energy_above_hull_meV_per_atom": 32, "magnetic_order": "none"}, "notes_on_the_results": {"notes": ["Without the coupling, the valence edge at Γ is a threefold level. With it, the second pair of levels there lies under 1 meV lower than the first, and the third 607 meV lower. The closest fit to one threefold level has a split-off energy of 607 meV. That doesn't count as a value, since without the coupling another level lies only 252 meV beyond it, and may be among those pairs.", "Without the coupling, the conduction edge isn't a threefold level that lies clear of the other bands, so it gets no split-off energy."]}, "run_times": {"this_property": ["r²SCAN+SOC single point with band energies (10 atoms, 4×4×4 k-mesh, with a search for the band edges over many further k-points): 6 s on 16 vCPUs (Intel Xeon)."]}}